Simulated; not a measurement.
{"formula": "As2P", "space_group": "C2/m", "property": "Seebeck coefficient against doping and temperature", "of": {"carriers": "holes"}, "method": {"name": "Boltzmann equation at a constant relaxation time, on r²SCAN's bands with spin–orbit coupling and without rVV10", "program": "The DFT code and BoltzTraP2 26.3.1", "known_error": "In our only tests with gaps over 1 eV in r²SCAN, on three oxides and TiCoSb, whose gaps reach 2.2 eV, it fell short of all 14 measured coefficients, typically by a third."}, "notes": ["BoltzTraP2 interpolated the bands from 587 k-points that symmetry leaves distinct, and misses further points near the edges by about 1 meV.", "Each mass is that of one parabolic band with as many holes and the same conductivity or Seebeck coefficient. Those are of the holes alone, and count the undoped crystal's own among them.", "The values without an axis are for grains of all orientations side by side. In so low a symmetry the axes are the conductivity's principal ones, which are found anew at each doping and temperature.", "While one sign of carrier conducts, the coefficient depends on how the relaxation time changes with energy, and not on its length. The second set of values has scattering in proportion to the density of states, which in doped crystals missed measurements by more, nearly always falling short, and sometimes had the wrong sign.", "The highest power factor is sought among the dopings of 10¹⁷ to 10²¹ per cm³ that give the coefficient the carriers' own sign, and leave the Fermi level within 0.5 eV of the gap.", "Doping only moves the Fermi level in the static crystal's bands, which is crude at 10²¹ per cm³. Phonon drag and polarons are left out, and whether the crystal can be so doped or so heated isn't calculated.", "The remaining notes are on the crystal's structure and ground state.", "The gap in r²SCAN+rVV10 is typically 20 to 30% too narrow, by our tests."], "caution": "Some of these results are doubtful; see the notes after them.", "values": {"net_doping_per_cm3": [1e+18, 1e+19, 1e+20, 1e+21], "seebeck_coefficient_microvolt_per_K": {"300 K": [531, 335, 158, 44], "600 K": [631, 434, 242, 85], "900 K": [643, 489, 294, 121]}, "seebeck_coefficient_with_scattering_by_density_of_states_microvolt_per_K": {"300 K": [461, 267, 97, 19], "600 K": [564, 367, 180, 39], "900 K": [562, 424, 232, 66]}, "seebeck_coefficient_by_axis_microvolt_per_K": {"best conducting": {"300 K": [530, 334, 156, 38], "600 K": [625, 427, 235, 72], "900 K": [651, 476, 281, 102]}, "second": {"300 K": [540, 344, 169, 55], "600 K": [650, 453, 262, 107], "900 K": [632, 515, 321, 148]}, "third": {"300 K": [523, 328, 156, 54], "600 K": [639, 442, 253, 108], "900 K": [624, 508, 315, 147]}}, "conductivity_over_relaxation_time_1e18_per_ohm_m_s": {"300 K": [0.056, 0.56, 5.1, 36], "600 K": [0.046, 0.45, 4.3, 33], "900 K": [0.04, 0.38, 3.7, 30]}, "conductivity_over_relaxation_time_by_axis_1e18_per_ohm_m_s": {"best conducting": {"300 K": [0.12, 1.2, 11, 70], "600 K": [0.094, 0.93, 8.9, 63], "900 K": [0.078, 0.75, 7.3, 54]}, "second": {"300 K": [0.03, 0.3, 2.8, 25], "600 K": [0.027, 0.27, 2.7, 24], "900 K": [0.027, 0.25, 2.5, 24]}, "third": {"300 K": [0.02, 0.2, 1.7, 13], "600 K": [0.016, 0.16, 1.5, 13], "900 K": [0.015, 0.14, 1.4, 13]}}, "undoped_seebeck_coefficient_microvolt_per_K": {"600 K": -275, "900 K": -223}, "undoped_seebeck_coefficient_with_scattering_by_density_of_states_microvolt_per_K": {"600 K": -512, "900 K": -333}, "undoped_seebeck_coefficient_by_axis_microvolt_per_K": {"best conducting": {"600 K": 135, "900 K": 42}, "second": {"600 K": -647, "900 K": -443}, "third": {"600 K": -628, "900 K": -449}}, "undoped_conductivity_over_relaxation_time_1e18_per_ohm_m_s": {"600 K": 0.00016, "900 K": 0.013}, "undoped_conductivity_over_relaxation_time_by_axis_1e18_per_ohm_m_s": {"best conducting": {"600 K": 0.00023, "900 K": 0.018}, "second": {"600 K": 0.00016, "900 K": 0.013}, "third": {"600 K": 9.1e-05, "900 K": 0.0076}}, "undoped_carriers_of_each_sign_per_cm3": {"600 K": 1300000000000000.0, "900 K": 1.2e+17}, "fermi_level_below_the_valence_band_top_eV": {"300 K": [-0.09, -0.03, 0.04, 0.21], "600 K": [-0.25, -0.13, 0.0, 0.19], "900 K": [-0.43, -0.26, -0.07, 0.17]}, "conductivity_mass_in_electron_masses": {"300 K": [0.5, 0.5, 0.55, 0.78], "600 K": [0.62, 0.62, 0.65, 0.84], "900 K": [0.73, 0.74, 0.76, 0.93]}, "seebeck_mass_in_electron_masses": {"300 K": [1.3, 1.3, 1.4, 1.5], "600 K": [1.5, 1.5, 1.5, 1.5], "900 K": [1.5, 1.5, 1.5, 1.5]}, "highest_power_factor_over_relaxation_time_1e10_W_per_m_K2_s": {"300 K": 13, "600 K": 31, "900 K": 47}, "doping_at_that_power_factor_per_cm3": {"300 K": 2e+20, "600 K": 3e+20, "900 K": 5e+20}, "seebeck_coefficient_at_that_power_factor_microvolt_per_K": {"300 K": 132, "600 K": 154, "900 K": 162}, "gap_of_these_bands_eV": 1.15}, "structure": {"cell": {"a": 13.554, "b": 3.495, "c": 7.327, "beta": 117.38}, "sites": [["As", "4i", 0.0669, 0, 0.4279], ["As", "4i", 0.3224, 0, 0.0627], ["P", "4i", 0.3149, 0, 0.3777]], "relaxed_in": "r²SCAN+rVV10", "starting_structure": "a calculated one from the Alexandria database"}, "ground_state": {"method": "r²SCAN+rVV10", "program": "dft", "energy_above_hull_meV_per_atom": 68, "magnetic_order": "none"}, "notes_on_the_results": {"notes": ["The undoped crystal's own electrons and holes change the coefficient by 10 μV/K or more up to 10¹⁸ per cm³ at 900 K, and the second set's often at heavier doping and lower temperature too. Those values hang on the gap, and on giving electrons and holes the same relaxation time. r²SCAN usually makes a gap too narrow. HSE06 gives these bands a gap of 1.47 eV.", "The bands have a gap of 1.15 eV, against a gap of 1.16 eV without spin–orbit coupling.", "Within 0.3 eV of their top, the valence bands have maxima at Γ (one valley), at a point near k = (0.25, 0, 0.38) (2 valleys) and at the zone-boundary point k = (1, 0, 0) (one valley, 0.29 eV lower). Here k is in the reciprocal axes of the conventional cell. Valleys with a barrier of under 15 meV between them count as one.", "The undoped values hang on the gap, and the coefficient above all on the assumption that electrons and holes have the same relaxation time. At 600 K they hold only for a perfect crystal, since a real one's defects can outnumber so few carriers. At 600 K the coefficient can be tens of μV/K off, since the sums count no state over 18 kT from the Fermi level. At 300 K the gap is too wide for the sums to give them.", "The remaining notes are on the crystal's structure and ground state.", "Another structure of this formula, one from Alexandria in space group Cm, lies 26 meV per atom below the crystal."]}, "run_times": {"this_property": ["r²SCAN single point, 2 runs (6 atoms): 5 s (64 k-points) and 9 s (240 k-points) on 4 vCPUs (AMD EPYC).", "r²SCAN single point with band energies, 4 runs (6 atoms, 64 k-points): from 6 s (bands at 11 k-points) to 10 s (bands at 113 k-points) on 4 vCPUs (AMD EPYC), summing to 30 s.", "r²SCAN+SOC single point with band energies, 3 runs (6 atoms, 64 k-points): from 19 s (bands at 69 k-points) to 32 s (bands at 294 k-points) on 16 vCPUs (Intel Xeon), summing to 80 s.", "BoltzTraP2, band interpolation and Boltzmann transport (6 atoms, 7 bands, 587 irreducible k-points): 10 s on 4 vCPUs (AMD EPYC).", "BoltzTraP2, band interpolation and search for valleys (6 atoms, 7 bands, 587 irreducible k-points): 7 s on 4 vCPUs (AMD EPYC).", "Together these used 25 vCPU-minutes."]}}